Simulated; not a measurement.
{"formula": "NaNO2", "space_group": "Imm2", "property": "the optical frequencies, with the atoms that move in each", "method": {"name": "lattice dynamics at Γ, starting from the crystal as relaxed in BLYP", "program": "our DFT code", "run_in": "BLYP", "as_run": ["Our DFT code calculated the vibrations at Γ by perturbation theory in BLYP, for the relaxed crystal."], "in_general": "The harmonic frequencies at the zone centre of the primitive cell are calculated in the ground state's own method and magnetic order, for a metal or an insulator. They leave out the longitudinal shift, anharmonicity and the rest of the zone, so they can't show that a crystal is stable. Against 15 or more crystals' measurements, r²SCAN's and HSE06's highest frequency was typically 2 or 3% off, more if soft. Our DFT code gives the force constants, or VASP the forces on displaced atoms, from which our own scripts take them. The scripts impose the crystal's symmetry and the acoustic sum rule, and find the modes."}, "notes": ["Our DFT code calculated the vibrations at Γ by perturbation theory in BLYP, for the relaxed crystal."], "structure": {"cell": {"a": 3.698, "b": 5.491, "c": 5.654}, "sites": [["Na", "2a", 0, 0, 0], ["N", "2a", 0, 0, 0.4611], ["O", "4d", 0, 0.1948, 0.5829]], "relaxed_in": "BLYP", "starting_structure": "a measured one from the Crystallography Open Database"}, "values": {"lowest_optical_vibration_at_Γ_in_cm⁻¹": 116, "highest_vibration_at_Γ_without_the_longitudinal_shift_in_cm⁻¹": 1282}, "notes_on_the_results": {"notes": ["Optical vibrations at Γ in cm⁻¹, each with the element that has the largest share of its kinetic energy: 116 (100% O), 126 (65% Na), 150 (43% Na), 160 (76% O), 184 (67% Na), 252 (60% N), 800 (83% O), 1141 (64% N), 1282 (54% N). In a polar crystal these are the transverse frequencies.", "Each element's frequency in cm⁻¹, if one of its atoms moved in every primitive cell, all in step, with the other atoms held, as a root mean square over sites and directions: Na 130, N 789 and O 554. That leaves out the forces between an atom and its own copies, the nearest 3.7 Å away, so an atom that moved alone could be far faster. The root mean square of all the frequencies at Γ, with the three acoustic ones as zero, is 560 cm⁻¹."]}, "run_times": {"this_calculation": ["Our DFT code, BLYP DFPT Γ-point phonons with their ground state (4 atoms, 256 k-points): 11 s on 4 vCPUs (AMD EPYC)."]}}